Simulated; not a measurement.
{"formula": "In5Sn2Bi5", "space_group": "C2/m", "property": "plasma frequency and Fermi velocity", "method": {"name": "r²SCAN+rVV10", "program": "The DFT code and BoltzTraP2 26.3.1", "known_error": "In our tests on 28 metals, its plasma frequencies missed the measured ones by 13% in the median and were mostly too high, most of all in the magnets Fe and FeSn, at 1.7 and 2.6 times the measured."}, "notes": ["BoltzTraP2 interpolated the bands from 10804 irreducible k-points. The sums over the Fermi surface are at 300 K, without spin–orbit coupling. The plasma frequency is Drude's, unscreened. All electrons are taken to have one mean free path λ, which isn't calculated. Correlations that make electrons heavier are left out."], "caution": "The crystal's structure or ground state is in some doubt; see the notes after the results.", "structure": {"cell": {"a": 11.89, "b": 5.439, "c": 11.631, "beta": 113.09}, "sites": [["In", "2a", 0, 0, 0], ["In", "4i", 0.221, 0, 0.5503], ["In", "4i", 0.2405, 0, 0.2593], ["Sn", "4i", 0.464, 0, 0.7963], ["Bi", "2d", 0, 0.5, 0.5], ["Bi", "4i", 0.028, 0, 0.6965], ["Bi", "4i", 0.2972, 0, 0.9499]], "relaxed_in": "r²SCAN+rVV10", "starting_structure": "a calculated one from the Alexandria database"}, "values": {"plasma_frequency_eV": 5.82, "rms_fermi_velocity_1e5_m_per_s": 8.8, "resistivity_times_mean_free_path_1e-16_ohm_m2": 13.6, "lowest_plasma_frequency_eV": 5.37, "highest_plasma_frequency_eV": 6.23, "resistivity_times_mean_free_path_along_best_axis_1e-16_ohm_m2": 12.4, "resistivity_times_mean_free_path_along_worst_axis_1e-16_ohm_m2": 15.4}, "ground_state": {"method": "r²SCAN+rVV10", "program": "dft", "energy_above_hull_meV_per_atom": 120, "magnetic_order": "none"}, "notes_on_the_results": {"notes": ["The plasma frequency is 6.23 eV along b, 5.82 at 2° from [101] and 5.37 at 3° from [10−1], with a root mean square of 5.82. On their own k-mesh, these sums have 0.48 states per eV and atom at the Fermi level.", "The resistivity times λ is 12.4 × 10⁻¹⁶ Ω m² along b, 13.5 at 7° from [101] and 15.4 at 9° from [10−1], with a harmonic mean of 13.6.", "The remaining notes are on the crystal's structure and ground state.", "Started from a learned potential's guess instead, DFT relaxes the crystal into another form, with space group C2/m and 29.80 Å³ per atom, which is 14 meV per atom lower, and which the energy above the hull doesn't count."]}, "run_times": {"this_property": ["r²SCAN+rVV10 single point with band energies, 17 runs (12 atoms, 128 k-points): from 19 s (bands at 69 k-points) to 2.6 min (bands at 1,801 k-points) on 16 vCPUs (AMD EPYC), summing to 21 min.", "BoltzTraP2, band interpolation and Boltzmann transport, 4 runs (12 atoms, 8 bands): from 7 s (69 irreducible k-points) to 16 s (1,320 irreducible k-points) on 4 vCPUs (Intel Xeon), summing to 44 s.", "BoltzTraP2, band interpolation and Boltzmann transport, 2 runs (12 atoms, 8 bands): 43 s (3,572 irreducible k-points) and 5.8 min (10,804 irreducible k-points) on 32 vCPUs (Intel Xeon).", "Together these used 9.2 vCPU-hours."]}}